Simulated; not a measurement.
{"property": "core-level binding energies and their shifts (XPS)", "surface": "bare Ru(0001)", "species": "SF4 (sulfur tetrafluoride), after a reaction on the surface. It is split into F3S (bonded to the surface's Ru) and F (bonded to the surface's Ru). Within the adsorbate 1 S–F bond opened.", "structure_from": "r²SCAN+rVV10 in our DFT code relaxed it, after a search with a learned potential. That search was for the whole adsorbate and met this product on the way, so other products may lie lower, and the barrier to it wasn't calculated. In that functional it lies at -2.24 eV from the clean slab and the free adsorbate.", "series": ["Core levels of the products of the adsorption of fluorinating gases on bare Ru(0001), changing the gas", "Core levels of the products of the adsorption of compounds of S on bare Ru(0001), changing the ligands", "Core levels of the products of the adsorption of the compounds MF4 on bare Ru(0001), changing the central atom M", "Core levels of the products of the adsorption of SF4 on the close-packed faces of bare metals, changing the metal", "Core levels of the products of the adsorption of SF4 on the metals, nitrides and oxides that meet in selective deposition, changing the surface", "Core levels of the products of the adsorption of SF4 on Ru(0001), changing how the surface is ended"], "slab": "The slab was cut from the bulk crystal, with 4 atomic layers. The lowest 2 are held at the bulk's places. Here its cell has 64 Ru, S and 4 F in all, on 1.01 nm², which makes 0.99 of the added species per nm².", "definition": "A binding energy is the energy that takes one electron out of that atom's core shell, with the other electrons relaxed and the nuclei held, as in the main line of an X-ray photoelectron spectrum (XPS). It counts from the Fermi level. For a shift from a gas, the clean face's work function is added. A shift is this line less the other, so that a positive one is a higher binding energy. Its initial-state part is the change in the depth of the shell's Kohn–Sham level without a hole, and its final-state part is the rest, which is negative where the hole is better screened. Satellites, multiplets and vibrations are left out.", "method": "Plane-wave PAW DFT in VASP 6.6.1, in r²SCAN, RPBE and PBEsol, all on that one structure, with a cutoff of 450 eV, real-space projectors, Gaussian smearing of 0.15 eV, a shifted 3×3 mesh, and the Coulomb kernel cut off across the vacuum. The PAW files are Ru, S_GW and F. Each energy is the difference of two self-consistent total energies, with and without the hole (ΔSCF). The hole is spherical and has no spin, and the rest of the core is frozen. The runs have no spin. The electron goes to the Fermi level. Our own classical correction, for a charge and its mirror image with the calculated dipole, takes out the repulsion of the hole's periodic images. Charges are Bader's, from critic2, and count the hole's own. They're only a rough guide to a shift, since a hole makes its atom's basin swell, and the border between two atoms of one element moves easily. So a species' gain of Bader electrons overstates what the hole draws from the slab, most of all where its atom is bonded to the surface. A bond here is a distance within about 0.4 Å of the sum of two covalent radii.", "scale": "The calculation gives only differences, so each functional is made to match one measured line of each element, which no shift depends on: S 2p3/2 at 170.2 eV in H2S gas (as given by Jolly, 1980); F 1s at 694.31 eV in HF gas (as given by Beach, 1985); Ru 3d5/2 at 280 eV from the Fermi level in ruthenium (as given by the X-Ray Data Booklet).", "known_errors": "Our lab check was on faces of metals, clean and with atoms or small molecules. r²SCAN missed 19 measured shifts of the substrate's own top atoms by 0.07 eV on average, or 20% of their mean size (RPBE by 0.06 eV and PBEsol by 0.06 eV), and by 0.1 at most, and had the right sign in 15 of the 15 of 0.2 eV or more. It missed 34 binding energies by 0.20 eV on average, or 0.05% (RPBE by 0.26 eV and PBEsol by 0.27 eV), and by 0.7 at most. In a change of those from one species or surface to another it missed by 0.29 eV, or 23% of the changes' mean size. That met our own marks. It had no case like this one, with such a species on this sort of substrate, so these values' errors may be larger. On the molecules by which we chose the PAW files, r²SCAN's shifts differed on average from those of all-electron PySCF, whose whole core relaxes, by 0.29 eV for S (6%; 6 molecules; 0.05 eV in the final-state part alone), 0.03 eV for F (3%; 8 molecules; 0.01 eV in the final-state part alone) and 0.34 eV for Ru (5%; 3 molecules; 0.07 eV in the final-state part alone). In tests on Al, Cu or Ru, a line moved by 0.02 eV on average and 0.07 at most with the holes twice as far apart, at the same coverage (6 holes, in PBEsol); by 0.01 eV on average and 0.02 at most with a finer k-mesh (6 holes, in PBEsol); by 0.04 eV on average and 0.14 at most with a cutoff of 600 eV and exact projectors (6 holes, in r²SCAN). At the top of a tall species the holes' distance moved one by 0.11 eV. No thicker slab of a metal was tested. No shift of a surface species from a free molecule was checked against measurements, and such a one also has the error of the face's vacuum level. The lines are for this coverage, and include the field of the species in the other cells. In three PBEsol tests outside metals, a quarter of the coverage moved a line by 0.14 to 0.37 eV, or 14 to 27% of the species' change to the vacuum level. A line also depends on its structure: bonds 0.02 Å shorter moved one molecule's Hf 4f by 0.22 eV.", "substrate": {"about": "Its own lines are of a hole in a supercell of 96 atoms of the bulk crystal, at the slab's calculated lattice. The scales' crystals have lattices of their own, so even a pure metal's line can differ a little from the one that sets its scale.", "binding_energy_eV": {"Ru 3d5/2": {"r²SCAN": 279.99, "RPBE": 280.0, "PBEsol": 279.99}}, "clean_face's_work_function_eV": {"r²SCAN": 5.05, "RPBE": 4.87, "PBEsol": 5.17}, "work_function_with_the_species_in_r²SCAN_eV": 5.71}, "lines": [{"line": "S 2p3/2", "atom": "S1", "which_is": "S in F3S, bonded to 3 F, and to 2 Ru of the surface", "atoms_like_it_with_itself": 1, "bond_lengths_ang": {"F": [1.63, 1.64, 1.69], "surface Ru": [2.2, 2.32]}, "height_over_the_clean_face's_outermost_heavy_atom_ang": 1.9, "binding_energy_eV": {"r²SCAN": 166.02, "RPBE": 165.93, "PBEsol": 165.94}, "shifts": [{"from": "free SF4's S bonded to 4 F", "eV": {"r²SCAN": -6.33, "RPBE": -6.19, "PBEsol": -5.93}, "initial-state_part_in_r²SCAN_eV": -1.54, "final-state_part_in_r²SCAN_eV": -4.79}], "in_r²SCAN": {"bader_charge_without_and_with_the_hole_e": [1.51, 0.92], "species'_gain_of_bader_electrons_with_the_hole": 1.11, "correction_for_the_hole's_images_already_included_eV": 0.0}}, {"line": "F 1s", "atom": "F2", "which_is": "F, bonded to 3 Ru of the surface", "atoms_like_it_with_itself": 1, "bond_lengths_ang": {"surface Ru": [2.22, 2.25, 2.25]}, "height_over_the_clean_face's_outermost_heavy_atom_ang": 1.6, "binding_energy_eV": {"r²SCAN": 683.09, "RPBE": 683.12, "PBEsol": 683.25}, "shifts": [{"from": "free SF4's F bonded to S (the mean of 4 such atoms, at 693.94 eV in r²SCAN, which lie from 692.80 to 695.08)", "eV": {"r²SCAN": -5.8, "RPBE": -5.72, "PBEsol": -5.47}, "initial-state_part_in_r²SCAN_eV": -1.68, "final-state_part_in_r²SCAN_eV": -4.12}], "in_r²SCAN": {"bader_charge_without_and_with_the_hole_e": [-0.65, -0.05], "species'_gain_of_bader_electrons_with_the_hole": 0.46, "correction_for_the_hole's_images_already_included_eV": -0.01}}, {"line": "F 1s", "atom": "F3", "which_is": "F in F3S, bonded to S", "atoms_like_it_with_itself": 1, "bond_lengths_ang": {"S": [1.69]}, "height_over_the_clean_face's_outermost_heavy_atom_ang": 3.0, "binding_energy_eV": {"r²SCAN": 683.68, "RPBE": 683.67, "PBEsol": 683.72}, "shifts": [{"from": "free SF4's F bonded to S (the mean of 4 such atoms, at 693.94 eV in r²SCAN, which lie from 692.80 to 695.08)", "eV": {"r²SCAN": -5.21, "RPBE": -5.17, "PBEsol": -4.99}, "initial-state_part_in_r²SCAN_eV": -1.71, "final-state_part_in_r²SCAN_eV": -3.5}], "in_r²SCAN": {"bader_charge_without_and_with_the_hole_e": [-0.62, 0.01], "species'_gain_of_bader_electrons_with_the_hole": 0.71, "correction_for_the_hole's_images_already_included_eV": -0.04}}, {"line": "F 1s", "atom": "F4", "which_is": "F in F3S, bonded to S", "atoms_like_it_with_itself": 2, "bond_lengths_ang": {"S": [1.63]}, "height_over_the_clean_face's_outermost_heavy_atom_ang": 2.9, "binding_energy_eV": {"r²SCAN": 684.73, "RPBE": 684.68, "PBEsol": 684.73}, "shifts": [{"from": "free SF4's F bonded to S (the mean of 4 such atoms, at 693.94 eV in r²SCAN, which lie from 692.80 to 695.08)", "eV": {"r²SCAN": -4.16, "RPBE": -4.16, "PBEsol": -3.98}, "initial-state_part_in_r²SCAN_eV": -0.64, "final-state_part_in_r²SCAN_eV": -3.52}], "in_r²SCAN": {"bader_charge_without_and_with_the_hole_e": [-0.65, 0.0], "species'_gain_of_bader_electrons_with_the_hole": 0.76, "range_of_the_like_atoms'_initial-state_shifts_from_this_one_eV": [0.0, 0.15], "correction_for_the_hole's_images_already_included_eV": -0.03}}, {"line": "Ru 3d5/2", "atom": "Ru5", "which_is": "surface Ru bonded to 9 Ru, and to F of the species", "atoms_like_it_with_itself": 3, "bond_lengths_ang": {"Ru": "2.58 to 2.73", "species F": [2.25]}, "height_over_the_clean_face's_outermost_heavy_atom_ang": 0.0, "binding_energy_eV": {"r²SCAN": 279.73, "RPBE": 279.73, "PBEsol": 279.76}, "shifts": [{"from": "the substrate's own line", "eV": {"r²SCAN": -0.27, "RPBE": -0.26, "PBEsol": -0.23}, "initial-state_part_in_r²SCAN_eV": -0.19, "final-state_part_in_r²SCAN_eV": -0.08}], "in_r²SCAN": {"bader_charge_without_and_with_the_hole_e": [0.14, -0.14], "correction_for_the_hole's_images_already_included_eV": 0.0}}, {"line": "Ru 3d5/2", "atom": "Ru6", "which_is": "surface Ru bonded to 9 Ru, and to S of the species", "atoms_like_it_with_itself": 2, "bond_lengths_ang": {"Ru": "2.62 to 2.76", "species S": [2.2]}, "height_over_the_clean_face's_outermost_heavy_atom_ang": 0.1, "binding_energy_eV": {"r²SCAN": 279.7, "RPBE": 279.7, "PBEsol": 279.7}, "shifts": [{"from": "the substrate's own line", "eV": {"r²SCAN": -0.3, "RPBE": -0.29, "PBEsol": -0.29}, "initial-state_part_in_r²SCAN_eV": -0.33, "final-state_part_in_r²SCAN_eV": 0.03}], "in_r²SCAN": {"bader_charge_without_and_with_the_hole_e": [0.04, -0.26], "correction_for_the_hole's_images_already_included_eV": 0.0}}], "agreement_of_the_functionals": {"shifts_whose_sign_they_agree_on": 6, "shifts_whose_sign_they_disagree_on": 0, "their_mean_span": "0.20 eV, or 5% of the shifts' mean size"}, "clean_face's_top_atoms'_binding_energies_in_r²SCAN_eV": ["Ru bonded to 9 Ru, 0.0 Å deep: 279.65", "Ru bonded to 12 Ru, 2.0 Å deep: 280.16"], "structure": {"about": "In Å, with z along the outward normal. The atoms with lines are numbered, and the rest of the species and the slab's nearest atoms follow.", "cell_ang": [[10.788, 0.0, 0.0], [-5.394, 9.343, 0.0], [0.0, 0.0, 20.0]], "atoms": ["S1 0.00 0.00 0.00", "F2 1.26 -3.26 -0.24", "F3 1.27 0.02 1.12", "F4 -0.68 -1.07 1.01", "Ru5 2.59 -2.47 -1.87", "Ru6 1.26 -0.10 -1.80", "F -0.53 1.34 0.79", "Ru 1.27 -4.78 -1.87", "Ru -0.08 -2.51 -1.88", "Ru -1.45 -0.12 -1.80", "Ru 2.62 -4.02 -3.93", "Ru 3.96 -1.67 -3.91", "Ru 1.26 -1.68 -3.95", "Ru -0.08 0.65 -3.92", "Ru 2.62 0.65 -3.94", "Ru 2.62 2.23 -1.88", "Ru 3.98 -4.80 -1.88", "Ru 5.31 -2.45 -1.87", "Ru 3.98 -0.12 -1.87", "Ru -0.09 2.27 -1.86", "Ru 3.92 4.53 -1.88"]}, "run_times": ["the ground state of a slab in VASP, in PBEsol and then RPBE and then r²SCAN (69 atoms): 1,717 s on 16 vCPUs (AMD EPYC).", "a core hole of a slab in VASP, in PBEsol and then RPBE and then r²SCAN, 6 runs (69 atoms): 1,458 to 3,558 s each on 16 vCPUs (AMD EPYC, Intel Xeon)."]}